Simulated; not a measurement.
{"formula": "Ag(C8H6ON4S)(PF6)", "space_group": "Cm", "property": "dielectric response", "method": {"name": "r²SCAN perturbation theory for the field, and r²SCAN+rVV10 finite displacements for the vibrations, at 0 K", "program": "dft", "known_error": "In our tests against measurements, in r²SCAN, electronic permittivities under 5, in transition metals' compounds, were typically 10% off (4 crystals), but no tested crystal was molecular or hydrogen-bonded."}, "notes": ["Harmonic stretches of bonds to H lie several per cent above the real ones.", "In our tests on crystals that have gaps under 1.5 eV and no Pb or Bi, the electronic permittivity was up to 40% off.", "The indices and the reflectance, at normal incidence, hold well below the gap and above the vibrations, and the polarisability is by Clausius and Mossotti's relation. A single permittivity is a mean over directions, and the single index and the reflectance follow from the mean electronic permittivity. The principal indices are listed lowest first, and the birefringence is their spread.", "Tensors have x along a and y in the plane of a and b, and a Born tensor is that of the atom at its site's listed position, with a row for each direction of the field. An element's sites are numbered in the structure's order.", "The listed frequencies are harmonic, at Γ and transverse, with each degenerate set given once, and a negative one is imaginary. Stability away from Γ wasn't calculated.", "The remaining notes are on the crystal's structure and ground state.", "r²SCAN+rVV10 puts Cu's and Ag's filled d levels too high, so such a compound's gap is typically 0.6 to 1.1 eV too narrow, and can close."], "caution": "Some of these results are doubtful; see the notes after them.", "values": {"static_permittivity": null, "electronic_permittivity": 3.09, "ionic_permittivity": null, "refractive_index": 1.76, "principal_refractive_indices": [1.626, 1.776, 1.861], "birefringence": 0.235, "reflectance_below_the_gap": 0.075, "electronic_polarisability_Å3_per_formula_unit": 28.8, "static_permittivity_tensor": null, "electronic_permittivity_tensor": [[3.11, 0, -0.14], [0, 3.46, 0], [-0.14, 0, 2.69]], "born_charges_e": [{"site": "Ag", "mean": 1.16, "tensor": [[1.41, 0, -0.31], [0, 1.25, 0], [-0.03, 0, 0.84]]}, {"site": "C1", "mean": 0.02, "tensor": [[0.31, 0.09, -0.02], [-0.32, -0.21, -0.38], [-0.25, -0.28, -0.02]]}, {"site": "C2", "mean": 0.09, "tensor": [[-0.14, -0.16, -0.02], [0.26, 0.25, -0.13], [0.41, 0.22, 0.15]]}, {"site": "C3", "mean": 0.2, "tensor": [[-0.13, -0.09, -0.27], [0.32, 0.77, 0.21], [0.18, 0.44, -0.04]]}, {"site": "C4", "mean": 0.17, "tensor": [[0.36, 0.19, 0.01], [-0.42, 0.09, -0.14], [-0.4, -0.29, 0.07]]}, {"site": "P", "mean": 3.93, "tensor": [[4.09, 0, 0.13], [0, 3.92, 0], [-0.14, 0, 3.79]]}, {"site": "O", "mean": -1.21, "tensor": [[-1.69, 0, -0.06], [0, -0.74, 0], [-1.07, 0, -1.2]]}, {"site": "N1", "mean": -0.28, "tensor": [[-0.24, -0.07, 0.07], [0.18, -0.4, 0.34], [-0.13, -0.01, -0.2]]}, {"site": "N2", "mean": -0.58, "tensor": [[-0.62, -0.27, 0.1], [0.06, -0.81, 0], [0.08, -0.09, -0.32]]}, {"site": "H1", "mean": 0.13, "tensor": [[0.16, -0.05, 0], [0.02, 0.11, 0.03], [0.03, 0.01, 0.13]]}, {"site": "H2", "mean": 0.18, "tensor": [[0.22, 0.04, 0.1], [0.06, 0.12, 0.08], [0.1, 0.02, 0.2]]}, {"site": "H3", "mean": 0.16, "tensor": [[0.17, -0.06, -0.04], [-0.06, 0.13, 0.02], [0.01, 0.02, 0.16]]}, {"site": "S", "mean": 1.32, "tensor": [[1.69, 0, 0.44], [0, 0.75, 0], [0.94, 0, 1.51]]}, {"site": "F1", "mean": -0.92, "tensor": [[-1.36, 0, -0.11], [0, -0.68, 0], [-0.14, 0, -0.72]]}, {"site": "F2", "mean": -0.84, "tensor": [[-0.67, 0, 0.01], [0, -0.7, 0], [0.11, 0, -1.13]]}, {"site": "F3", "mean": -0.88, "tensor": [[-0.71, 0, 0], [0, -0.67, 0], [0.13, 0, -1.27]]}, {"site": "F4", "mean": -0.93, "tensor": [[-1.48, 0, -0.04], [0, -0.63, 0], [0.06, 0, -0.67]]}, {"site": "F5", "mean": -0.91, "tensor": [[-0.74, 0.09, 0.03], [0.05, -1.29, 0], [0.05, -0.01, -0.71]]}], "infrared_active_frequencies_cm-1": [-9, 40, 52, 61, 65, 70, 80, 85, 95, 108, 115, 132, 151, 159, 169, 169, 224, 238, 257, 300, 303, 303, 313, 354, 383, 417, 422, 456, 465, 469, 497, 518, 535, 543, 546, 547, 549, 574, 631, 647, 727, 747, 757, 763, 771, 795, 805, 836, 861, 894, 961, 967, 1006, 1018, 1037, 1042, 1061, 1065, 1079, 1124, 1146, 1175, 1191, 1264, 1269, 1316, 1323, 1413, 1424, 1474, 1484, 1551, 1557, 1597, 1604, 3169, 3169, 3187, 3187, 3229, 3244], "permittivity_that_each_adds": null, "other_optical_frequencies_cm-1": [], "highest_polar_longitudinal_frequency_cm-1": 3244}, "structure": {"cell": {"a": 10.909, "b": 10.077, "c": 5.78, "beta": 112.08}, "sites": [["Ag", "2a", 0.0039, 0, 0.0064], ["C", "4b", 0.1437, 0.289, 0.1065], ["C", "4b", 0.1743, 0.177, 0.7881], ["C", "4b", 0.251, 0.368, 0.1247], ["C", "4b", 0.2838, 0.2548, 0.8152], ["P", "2a", 0.4256, 0, 0.4428], ["O", "2a", 0.9599, 0, 0.418], ["N", "4b", 0.1065, 0.1915, 0.9366], ["N", "4b", 0.3223, 0.3498, 0.9866], ["H", "4b", 0.0879, 0.3028, 0.2255], ["H", "4b", 0.1406, 0.1018, 0.645], ["H", "4b", 0.3422, 0.2385, 0.7019], ["S", "2a", 0.814, 0, 0.3579], ["F", "2a", 0.2691, 0, 0.3987], ["F", "2a", 0.3885, 0, 0.1462], ["F", "2a", 0.4623, 0, 0.7394], ["F", "2a", 0.5818, 0, 0.4892], ["F", "4b", 0.4262, 0.161, 0.4415]], "relaxed_in": "r²SCAN+rVV10", "starting_structure": "a measured one from the Crystallography Open Database"}, "ground_state": {"method": "r²SCAN+rVV10", "program": "dft", "energy_above_hull_meV_per_atom": 268, "magnetic_order": "none"}, "notes_on_the_results": {"notes": ["Light that passes straight through the layers has indices of 1.762 and 1.861, which differ by 0.099. The least direct gap is only 1.50 eV in r²SCAN+rVV10, whose gaps are usually too narrow, so the electronic permittivity and the figures that grow with it may be too large. In our tests r²SCAN's ε∞ was 7% above measurement in GaAs, but 29% in Cu₂O, whose band edge has d states.", "The static permittivity is too unsure to count as a result. A polar vibration, at 9i cm⁻¹, is too near zero to tell whether the crystal would distort, since for such a vibration a real frequency under 36 cm⁻¹ can't be told from an imaginary one. From the electrons and the real vibrations alone, the static permittivity would be 4.62 along b, and from 4.01 to 5.06 in the plane of a and c, with a mean of 4.56.", "The lowest optical vibration's kinetic energy is 52% F, 18% C and 11% N, and the highest one's 92% H.", "By site, the lowest vibration's kinetic energy is 24% F5, 16% F1, 11% F2 and 10% C2.", "The remaining notes are on the crystal's structure and ground state.", "Its volume ends 7% smaller than in the measured structure from which it began. The calculation leaves out thermal and zero-point expansion."]}, "run_times": {"this_property": ["r²SCAN+rVV10 finite-difference Γ-point phonons with their ground state (28 atoms, 81 k-points): 9.8 min on 16 vCPUs (AMD EPYC).", "r²SCAN DFPT permittivity and Born charges with their ground state (28 atoms, 81 k-points, further k-points of its own for the field's response): 48 s on 16 vCPUs (AMD EPYC).", "Together these used 2.8 vCPU-hours."]}}